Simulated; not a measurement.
{"step": "Si–F + H₂O → Si–OH + HF", "site": "a dangling bond on Si, backed by two N and one O", "place": "3.4 Å into the amorphous Si₂N₂O from interface 2, Si(001) under Si₂N₂O", "stack": "Si₂N₂O on Si(001)", "series": ["water at one passivated site (at H176, a dangling bond on Si, backed by two N and one O) in a stack of Si₂N₂O on Si(001), by the passivant"], "model": "The clean cell has 244 atoms and is 11.5 × 11.5 Å in the plane. It repeats 18 Å of Si and 10 Å of amorphous Si₂N₂O, with no vacuum. In the plane the Si has r²SCAN's lattice constant (a = 5.444 Å). The film is one small, fully bonded network of about 2.9 g/cm³, which stands in for the glass. The channel's atoms with one, two and three bonds to O or N number 2, 6 and 1 at interface 1, and 2, 6 and 1 at interface 2. The cell is one of 48 networks that were annealed by switching bonds under a model of springs, with eight H atoms on chosen sorts of site. The learned potential PET-MAD relaxed the lowest, and r²SCAN chose among eight for a low energy, a clean gap, a small field in the channel and a usual density. The first choice broke bonds as it aged, and this is a later one. The cell was aged until 47 anneals and pushes with PET-MAD proposed nothing that r²SCAN put 0.01 eV lower. r²SCAN then relaxed its atoms and its period. A real interface has many local structures, and this is only one.", "method": "Plane-wave PAW DFT in our DFT code, with waves that fade out about a cutoff of 510 eV and end at 561, the one k-point (¼, ¼, ¼) and 0.01 eV of Gaussian smearing. A model of springs sketched routes for this step, with its possible partners and the sides from which they meet. A learned potential followed those, and proposed 4 routes. The meta-GGA r²SCAN took a single point at each one's top, and relaxed the ends of the lowest 3, with all atoms free in a fixed lattice. It ran a climbing-image nudged elastic band of five inner images on 2 of them, and the one with about the lowest top is given, with a preference for the named bonds and for low ends. The screened hybrid HSE06 then relaxed that route's ends and band again. The values in the double range-separated hybrid HISS are single points on HSE06's structures. The values in r²SCAN+rVV10 and the GGA RPBE are single points on r²SCAN's structures. The periodic images of each stage's fitted dipole are removed by this study's own model of layered dielectrics. Every functional's start, top and end were solved with a search for lower electronic states. This is one step at one site of one model, and another mechanism can be lower. The energies have no vibrations, tunnelling or temperature.", "known_errors": "Against 10 measured activation energies of H₂'s reaction with dangling bonds and of the H's loss, with zero-point terms, HSE06 was 0.35 eV off on average (16% of their size). That missed our marks, but beat predicting no change between like cases. The others' mean misses were: HISS 0.36 eV (17%), r²SCAN 0.39 eV (18%). At the Si and Ge of a channel, its barriers counted from H₂ in the gas were on average 0.33 eV too low (21%), and its energies to free an H atom 0.48 eV too high (18%). Some of the measured barriers count from H₂ dissolved in the oxide, which could move that first error by 0.1 eV (6%) either way. Those are all in Si, SiGe, SiC or SiO₂, and no other material's, passivant's or step's energy was checked. In 162 cases drawn at random, a wider search from another seed found a top over 0.1 eV lower in r²SCAN for 11, by up to 1.05 eV (65% of its barrier). In 124 cases, VASP's r²SCAN barrier on the same structures differed by 0.01 eV on average (0.9%). A site alone was relaxed once from the clean stack's structure, with no search for lower forms. ", "notes": ["HSE06's end relaxed to another structure than r²SCAN's, with an atom over 0.7 Å away, so their reaction energies and the barriers from there can't be compared.", "In RPBE the top's final energy lies 0.02 eV under an end's, which stands for it."], "conventions": "The reaction energy is the end's less the start's. Each is this route's own local minimum, with the reactants or the products side by side, and their lowest form can lie well under it. Atoms keep their numbers in the clean stack, but for added ones and the site's own H, which follow those, and z runs across the layers. Each near atom is given in one periodic image, so a bond may cross the cell's edge. An IAO charge is an atom's charge in our DFT code's intrinsic atomic orbitals.", "bonds_in_HSE06": {"broken": ["Si175–F245", "O246–H248"], "formed": ["Si175–O246", "F245–H248"]}, "barrier_eV": {"HSE06": 1.53, "HISS": 1.63, "r²SCAN": 1.5, "r²SCAN+rVV10": 1.47, "RPBE": 1.53}, "reverse_barrier_eV": {"HSE06": 1.34, "HISS": 1.41, "r²SCAN": 0.08, "r²SCAN+rVV10": 0.06, "RPBE": 0.0}, "reaction_energy_eV": {"HSE06": 0.19, "HISS": 0.22, "r²SCAN": 1.42, "r²SCAN+rVV10": 1.41, "RPBE": 1.53}, "eV over the neutral passivated site alone and H₂O in the gas": {"start": {"HSE06": 0.54, "HISS": 0.47, "r²SCAN": 0.3, "r²SCAN+rVV10": 0.05, "RPBE": 1.09}, "top": {"HSE06": 2.07, "HISS": 2.1, "r²SCAN": 1.79, "r²SCAN+rVV10": 1.52, "RPBE": 2.62}, "end": {"HSE06": 0.73, "HISS": 0.69, "r²SCAN": 1.72, "r²SCAN+rVV10": 1.46, "RPBE": 2.62}}, "agreement_of_the_functionals": "The hybrids' path and the others' join different structures, so their values can't be compared.", "paths": {"HSE06": {"distance_along_it_angstrom": [0.0, 1.31, 2.48, 4.03, 5.51, 6.65, 8.04], "uncorrected_energy_eV": [0.0, 0.3, 1.53, 1.41, 0.92, 0.42, 0.19], "lengths_angstrom": {"Si175–F245": [1.6, 1.64, 2.13, 2.98, 3.18, 3.3, 3.36], "Si175–O246": [3.07, 2.01, 1.71, 1.62, 1.62, 1.63, 1.63], "F245–H248": [1.78, 1.97, 1.07, 0.97, 0.96, 0.96, 0.96], "O246–H248": [0.96, 0.97, 1.26, 1.37, 1.5, 1.6, 1.6]}}, "r²SCAN": {"distance_along_it_angstrom": [0.0, 0.66, 1.23, 1.98, 2.61, 3.03, 3.44], "uncorrected_energy_eV": [0.0, 0.11, 0.23, 0.69, 1.49, 1.44, 1.42], "lengths_angstrom": {"Si175–F245": [1.61, 1.61, 1.64, 1.73, 2.15, 2.46, 2.66], "Si175–O246": [3.01, 2.5, 2.03, 1.83, 1.71, 1.66, 1.65], "F245–H248": [1.79, 2.0, 1.99, 1.62, 1.07, 0.98, 0.98], "O246–H248": [0.96, 0.97, 0.97, 0.99, 1.27, 1.42, 1.41]}}}, "hydrogen's_vibrations_in_r²SCAN": {"moving_atoms_with_all_others_held": ["H248"], "harmonic_modes_per_cm": {"start": [583, 1121, 3639], "top": [822, 1103, 1856], "end": [836, 1018, 2851]}, "note": "The top's unstable mode needs atoms that are held here, so it isn't among these, and the top's zero-point term keeps a mode too many.", "zero_point_energy_to_add_eV": {"barrier": {"H": -0.097, "D": -0.068}, "reverse_barrier": {"H": -0.057, "D": -0.041}, "reaction_energy": {"H": -0.04, "D": -0.028}}}, "rates": {"about": "Estimates as (kT/h) exp(−barrier/kT), with any zero-point term above, and with no entropy or tunnelling. They are for atoms that already lie as at that end, so the supply of a reactant isn't in them. A barrier under 0.15 eV has none, nor has a path with no top between its ends, or an end that is held or that lies over a dip. The isotope ratio is from the harmonic partition functions of the modes above. An error of 0.1 eV is a factor of 18 at 125 °C, and of 6 at 400 °C.", "forward at 125 °C": {"log10_per_second": {"HSE06": -5.2, "HISS": -6.5, "r²SCAN": -4.8, "r²SCAN+rVV10": -4.5, "RPBE": -5.2}, "rate_over_that_with_D_for_every_moving_H": 2.4}, "forward at 400 °C": {"log10_per_second": {"HSE06": 2.4, "HISS": 1.7, "r²SCAN": 2.6, "r²SCAN+rVV10": 2.9, "RPBE": 2.4}, "rate_over_that_with_D_for_every_moving_H": 1.6}, "reverse at 125 °C": {"log10_per_second": {"HSE06": -3.3, "HISS": -4.2}, "rate_over_that_with_D_for_every_moving_H": 1.6}, "reverse at 400 °C": {"log10_per_second": {"HSE06": 3.5, "HISS": 3.0}, "rate_over_that_with_D_for_every_moving_H": 1.3}}, "electrons_in_HSE06": {"gap of Si, eV": 1.13, "start": {"iao_charges": {"F245": -0.52, "O246": -0.73, "H247": 0.39, "H248": 0.4, "Si175": 1.69}}, "top": {"iao_charges": {"F245": -0.5, "O246": -0.76, "H247": 0.39, "H248": 0.43, "Si175": 1.65}}, "end": {"iao_charges": {"F245": -0.5, "O246": -0.81, "H247": 0.38, "H248": 0.45, "Si175": 1.65}}}, "ends_in_HSE06": {"start": [{"atom": "F245", "bonds_angstrom": {"Si175": 1.602}}, {"atom": "O246", "bonds_angstrom": {"H248": 0.962, "H247": 0.967}, "bond_angles_degrees": [106.8]}, {"atom": "H247", "bonds_angstrom": {"O246": 0.967}}, {"atom": "H248", "bonds_angstrom": {"O246": 0.962}}, {"atom": "Si175", "bonds_angstrom": {"F245": 1.602, "O232": 1.656, "N151": 1.677, "N160": 1.747}, "bond_angles_degrees": [90.0, 100.6, 106.5, 113.3, 119.4, 123.7]}], "end": [{"atom": "F245", "bonds_angstrom": {"H248": 0.96}}, {"atom": "O246", "bonds_angstrom": {"H247": 0.972, "Si175": 1.625}, "bond_angles_degrees": [126.5]}, {"atom": "H247", "bonds_angstrom": {"O246": 0.972}}, {"atom": "H248", "bonds_angstrom": {"F245": 0.96}}, {"atom": "Si175", "bonds_angstrom": {"O246": 1.625, "O232": 1.67, "N151": 1.692, "N160": 1.761}, "bond_angles_degrees": [89.0, 102.3, 111.3, 113.1, 119.5, 122.7]}]}, "near_atoms_in_HSE06_angstrom": {"start": {"H248": [-0.14, -0.34, 0.91], "F245": [0.08, -0.32, -0.85], "O246": [-0.68, -0.79, 1.57], "H247": [-1.46, -1.11, 1.12], "Si175": [0.27, -1.89, -1.13], "O243": [-1.62, 1.23, -0.29], "O232": [1.49, -1.94, -0.01], "O229": [0.29, 1.52, 2.08], "Si193": [-1.31, 1.51, -1.86], "O222": [-1.05, 0.31, -2.93], "Si214": [-2.74, 1.01, 0.82], "N126": [0.07, 2.57, -1.79], "N151": [0.53, -1.87, -2.79], "H172": [3.15, -0.68, -0.6], "O242": [-3.25, -0.56, 0.56], "N160": [-1.18, -2.82, -0.86], "Si186": [0.31, -0.33, -3.47], "Si4": [-0.82, 0.95, 3.17], "O228": [1.51, 0.62, -3.05], "N154": [-2.46, 1.02, 2.51], "Si198": [1.48, -3.27, 0.94], "O233": [3.32, 0.58, 1.72], "N144": [-0.07, -3.53, 1.69], "Si192": [-0.59, -4.13, 0.16], "Si10": [-0.29, -1.07, 4.42], "Si2": [-0.76, -3.13, 3.27], "N162": [1.08, -4.35, -0.37], "O225": [2.62, -3.2, 2.03], "H120": [-3.61, -2.93, 1.94]}, "top, those over 0.1 Å from the start": {"H248": [0.0, 0.0, 0.0], "F245": [0.73, 0.2, -0.76], "O246": [-0.67, -1.02, 0.32], "H247": [-1.63, -1.1, 0.36], "Si175": [0.14, -1.83, -0.95], "O222": [-1.01, 0.26, -2.74], "N151": [0.51, -1.8, -2.64], "N160": [-1.16, -3.05, -0.98], "O228": [1.55, 0.69, -3.13], "N154": [-2.41, 0.93, 2.5], "N162": [1.11, -4.46, -0.27]}, "end, those over 0.1 Å from the start": {"H248": [0.86, -0.65, 1.17], "F245": [1.22, -0.96, 2.0], "O246": [0.16, -0.49, -0.26], "H247": [-0.62, 0.09, -0.22], "O232": [1.71, -2.2, -0.28], "O222": [-1.02, 0.22, -2.74], "N160": [-1.15, -2.9, -0.93], "Si4": [-0.83, 1.05, 3.22], "N144": [-0.09, -3.41, 1.61], "N162": [1.04, -4.54, -0.28], "O225": [2.62, -3.39, 2.01]}}, "other_routes_in_r²SCAN": ["Its start relaxed to quite another structure.", "Its top lies 0.20 eV over the given one's."], "run_times": ["r²SCAN relaxation in our DFT code (244 atoms): 43 s on 16 vCPUs (AMD EPYC).", "r²SCAN single point with a search for lower states in our DFT code, 5 runs (244 to 247 atoms): 87 to 275 s each on 16 vCPUs (AMD EPYC, Intel Xeon).", "sketches of the reaction's routes from a model of springs: 6 s on 2 vCPUs (AMD EPYC).", "searches for saddles and their ends with a learned potential, and not DFT (247 atoms): 66 s on one shared H100.", "r²SCAN single point in our DFT code, 4 runs (247 atoms): 53 to 133 s each on 16 vCPUs (AMD EPYC, Intel Xeon).", "r²SCAN relaxation of a reaction's end in our DFT code, 7 runs (244 to 247 atoms): 59 to 228 s each on 16 vCPUs (AMD EPYC, Intel Xeon).", "r²SCAN elastic band in our DFT code, 2 runs (247 atoms): 661 to 1,161 s each on 16 vCPUs (AMD EPYC, Intel Xeon).", "HSE06 relaxation in our DFT code (244 atoms): 251 s on 16 vCPUs (AMD EPYC).", "HSE06 single point with a search for lower states in our DFT code (244 atoms): 364 s on 32 vCPUs (AMD EPYC).", "HSE06 relaxation of a reaction's end in our DFT code, 2 runs (247 atoms): 432 to 923 s each on 16 vCPUs (AMD EPYC, Intel Xeon 6975P-C).", "HSE06 elastic band in our DFT code (247 atoms): 97 s on one H100.", "HSE06 single point with a search for lower states in our DFT code, 4 runs (244 to 247 atoms): 30 to 38 s each on one H100.", "HSE06 relaxation of a reaction's end in our DFT code (244 atoms): 22 s on one H100.", "HISS single point with a search for lower states in our DFT code, 4 runs (244 to 247 atoms): 50 to 60 s each on one H100.", "HISS single point with a search for lower states in our DFT code (244 atoms): 365 s on 32 vCPUs (AMD EPYC).", "RPBE single point with a search for lower states in our DFT code, 5 runs (244 to 247 atoms): 56 to 158 s each on 16 vCPUs (AMD EPYC, AMD EPYC 9755).", "r²SCAN+rVV10 single point with a search for lower states in our DFT code, 5 runs (244 to 247 atoms): 89 to 198 s each on 16 vCPUs (AMD EPYC, Intel Xeon).", "r²SCAN displacements of hydrogen in our DFT code, 3 runs (247 atoms): 175 to 342 s each on 16 vCPUs (AMD EPYC, Intel Xeon)."]}